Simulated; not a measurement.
{"property": "core-level binding energies and their shifts (XPS)", "surface": "Si(100)-(2×1), with one NH₂ and one H on each dimer, and every NH₂ on the same side of the row", "species": "InMe3 (trimethylindium), adsorbed whole. Its In is bonded to 1 N of the surface.", "structure_from": "r²SCAN+rVV10 in our DFT code relaxed it, after a search with a learned potential. It's the lowest structure found in which the adsorbate stays whole, and its reactions, which may lead lower, weren't searched for. In that functional it lies at -0.96 eV from the clean slab and the free adsorbate.", "series": ["Core levels after adsorption of the compounds MMe3 on Si(100)-(2×1), with one NH₂ and one H on each dimer, and every NH₂ on the same side of the row, changing the central atom M", "Core levels after adsorption of InMe3 on Si(100), changing how the surface is ended"], "slab": "The slab was cut from the bulk crystal, with 7 atomic layers and an H-capped back. The lowest 2 layers and their H are held. The top's arrangement is the lowest in DFT of several that annealing with the learned potential PET-MAD-S proposed. Here its cell has 56 Si, 37 H, 4 N, In and 3 C in all, on 1.18 nm², which makes 0.85 of the added species per nm².", "definition": "A binding energy is the energy that takes one electron out of that atom's core shell, with the other electrons relaxed and the nuclei held, as in the main line of an X-ray photoelectron spectrum (XPS). It counts from the clean face's vacuum level, with the substrate's own lines held where they are on the clean face, as spectra are aligned in practice. A measured spectrum counts from the sample's Fermi level, and so lies several eV lower, so it's the distances between the lines here, the substrate's included, that compare with one. A shift is this line less the other, so that a positive one is a higher binding energy. Its initial-state part is the change in the depth of the shell's Kohn–Sham level without a hole, and its final-state part is the rest, which is negative where the hole is better screened. Satellites, multiplets and vibrations are left out.", "method": "Plane-wave PAW DFT in VASP 6.6.1, in r²SCAN, HSE06 and PBEsol, all on that one structure, with a cutoff of 450 eV, real-space projectors, Gaussian smearing of 0.05 eV, a shifted 2×2 mesh, and the Coulomb kernel cut off across the vacuum. The PAW files are Si_GW, H, N_GW, In_d and C. Each energy is the difference of two self-consistent total energies, with and without the hole (ΔSCF). The hole is spherical and has no spin, and the rest of the core is frozen. The runs have no spin. The electron leaves the slab. Our own classical correction turns the thin slab, with a hole in every cell, into a thick solid with one hole. It treats the hole as a charge in a layered dielectric (after Komsa and Pasquarello, Phys. Rev. Lett. 110, 095505, 2013), whose permittivity is the slab's own answer to a field in r²SCAN. With a hole the bands' fillings are held, with few or no empty bands, so VASP's warnings of too few bands and of their order are expected. The energy is minimised until a step gains under 3 meV, or for at most 16 steps (twice, if those still gain over 30), in PBEsol from the ground state's orbitals, and then in each other functional from the last one's. That aims at the state which grows out of the ground state, though where the hole pulls an empty level down, electrons can drift into it. HSE06 took one point of that mesh, plus r²SCAN's change from there to the whole mesh. Charges are Bader's, from critic2, and count the hole's own. They're only a rough guide to a shift, since a hole makes its atom's basin swell, and the border between two atoms of one element moves easily. So a species' gain of Bader electrons overstates what the hole draws from the slab, most of all where its atom is bonded to the surface. A bond here is a distance within about 0.4 Å of the sum of two covalent radii.", "scale": "The calculation gives only differences, so each functional is made to match one measured line of each element, which no shift depends on: In 3d5/2 at 443.9 eV from the Fermi level in indium (as given by the X-Ray Data Booklet), with HSE06 made to match r²SCAN on InMe3 gas instead; C 1s at 290.84 eV in CH4 gas (as given by Wang and Chong, 2025); N 1s at 405.52 eV in NH3 gas (as given by Jana and Herbert, 2023); Si 2p3/2 at 107.1 eV in SiH4 gas (our estimate from the 107.3 eV that Ozaki et al., 2016 give for Si 2p, which we take for the doublet's centre). ", "known_errors": "Our lab check was on bare and ended faces of Si, Ge, diamond and SiC, small organic molecules on Si and Ge, and bare III–V faces. r²SCAN missed 31 measured shifts between two lines of one element in one sample by 0.12 eV on average, or 25% of their mean size (HSE06 by 0.12 eV and PBEsol by 0.14 eV), and by 0.6 at most, and had the right sign in 24 of the 25 of 0.2 eV or more. It missed 6 distances between lines of unlike elements by 0.17 eV on average, or 0.06% (HSE06 by 0.16 eV and PBEsol by 0.24 eV), and by 0.3 at most. In a change of those from one species or surface to another it missed by 0.23 eV, or 25% of the changes' mean size. That met our own marks. It had no case like this one, with such a species on this sort of substrate, so these values' errors may be larger. The scale of In is set in a metallic crystal, and carries over to other materials less well. On such scales r²SCAN's binding energies of gases were off from measurements by -0.1 to +0.1 eV for Sn, -1.2 to -0.3 eV for Ti, -1.1 to -0.3 eV for Cr, +0.3 to +0.4 eV for Fe and +0.2 to +0.9 eV for Co (at most 0.3%), and no other element was tested. A distance between such a line and another element's has that error too, and shifts between like compounds should be surer. On the molecules by which we chose the PAW files, r²SCAN's shifts differed on average from those of all-electron PySCF, whose whole core relaxes, by 0.04 eV for In (2%; 3 molecules; 0.08 eV in the final-state part alone), 0.05 eV for C (1%; 10 molecules; 0.03 eV in the final-state part alone), 0.04 eV for N (1%; 8 molecules; 0.02 eV in the final-state part alone) and 0.18 eV for Si (7%; 6 molecules; 0.11 eV in the final-state part alone). In tests on a few insulators and semiconductors, a line moved by 0.03 eV on average and 0.16 at most with the holes twice as far apart, at the same coverage (21 holes, in PBEsol); by 0.03 eV on average and 0.10 at most with a thicker slab (9 holes, in PBEsol); by 0.01 eV on average and 0.08 at most with a finer k-mesh (15 holes, in PBEsol); by 0.03 eV on average and 0.13 at most with a cutoff of 600 eV and exact projectors (9 holes, in r²SCAN). No shift of a surface species from a free molecule was checked against measurements, and such a one also has the error of the face's vacuum level. The lines are for this coverage, and include the field of the species in the other cells. In three PBEsol tests outside metals, a quarter of the coverage moved a line by 0.14 to 0.37 eV, or 14 to 27% of the species' change to the vacuum level. A line also depends on its structure: bonds 0.02 Å shorter moved one molecule's Hf 4f by 0.22 eV.", "substrate": {"about": "Its own lines are of a hole on one atom near the clean slab's middle, which is only 6 Å under its outermost atoms, moved by their initial-state shifts to the mean of that element's atoms there.", "binding_energy_eV": {"Si 2p3/2": {"r²SCAN": 103.25, "HSE06": 103.36, "PBEsol": 103.39}}, "standard_deviation_of_those_atoms'_levels_in_r²SCAN_eV": {"Si": 0.16}, "electronic_permittivity_in_the_slab's_middle_in_r²SCAN": 11.5, "change_of_the_vacuum_level_from_the_clean_face's_in_r²SCAN_eV": 0.66}, "lines": [{"line": "In 3d5/2", "atom": "In1", "which_is": "In in InMe3, bonded to 3 C, and to N of the surface", "atoms_like_it_with_itself": 1, "bond_lengths_ang": {"C": [2.18, 2.19, 2.2], "surface N": [2.39]}, "height_over_the_clean_face's_outermost_heavy_atom_ang": 2.0, "binding_energy_eV": {"r²SCAN": 447.82, "HSE06": 447.83, "PBEsol": 447.79}, "shifts": [{"from": "free InMe3's In bonded to 3 C", "eV": {"r²SCAN": -2.67, "HSE06": -2.67, "PBEsol": -2.71}, "initial-state_part_in_r²SCAN_eV": -1.23, "final-state_part_in_r²SCAN_eV": -1.44}], "in_r²SCAN": {"bader_charge_without_and_with_the_hole_e": [1.25, 1.6], "species'_gain_of_bader_electrons_with_the_hole": 0.15, "correction_for_the_hole's_images_already_included_eV": 3.21}}, {"line": "C 1s", "atom": "C2", "which_is": "C in InMe3, bonded to 3 H and In", "atoms_like_it_with_itself": 3, "bond_lengths_ang": {"H": [1.09, 1.09, 1.09], "In": [2.2]}, "height_over_the_clean_face's_outermost_heavy_atom_ang": 1.7, "binding_energy_eV": {"r²SCAN": 287.33, "HSE06": 287.38, "PBEsol": 287.42}, "shifts": [{"from": "free InMe3's C bonded to 3 H and In", "eV": {"r²SCAN": -2.02, "HSE06": -2.01, "PBEsol": -2.05}, "initial-state_part_in_r²SCAN_eV": -0.74, "final-state_part_in_r²SCAN_eV": -1.28}], "in_r²SCAN": {"bader_charge_without_and_with_the_hole_e": [-0.37, -1.18], "species'_gain_of_bader_electrons_with_the_hole": 0.08, "range_of_the_like_atoms'_initial-state_shifts_from_this_one_eV": [-0.17, 0.08], "correction_for_the_hole's_images_already_included_eV": 3.19}}, {"line": "N 1s", "atom": "N3", "which_is": "surface N bonded to 2 H and Si, and to In of the species", "atoms_like_it_with_itself": 1, "bond_lengths_ang": {"H": [1.02, 1.03], "Si": [1.8], "species In": [2.39]}, "hydrogen_bonds": ["donated to N, 2.30 Å from the H"], "height_over_the_clean_face's_outermost_heavy_atom_ang": -0.1, "binding_energy_eV": {"r²SCAN": 402.8, "HSE06": 402.84, "PBEsol": 402.77}, "in_r²SCAN": {"bader_charge_without_and_with_the_hole_e": [-1.63, -1.47], "correction_for_the_hole's_images_already_included_eV": 2.8}}], "agreement_of_the_functionals": {"shifts_whose_sign_they_agree_on": 2, "shifts_whose_sign_they_disagree_on": 0, "their_mean_span": "0.04 eV, or 2% of the shifts' mean size"}, "clean_face's_top_atoms'_binding_energies_in_r²SCAN_eV": ["N bonded to 2 H and Si, 0.0 Å deep: 402.50"], "structure": {"about": "In Å, with z along the outward normal. The atoms with lines are numbered, and the rest of the species and the slab's nearest atoms follow.", "cell_ang": [[10.872, 0.0, 0.0], [0.0, 10.872, 0.0], [0.0, 0.0, 25.0]], "atoms": ["In1 0.00 0.00 0.00", "C2 -0.55 2.11 -0.28", "N3 -1.01 -0.68 -2.06", "C -1.29 -1.27 1.22", "H -1.14 -2.32 0.96", "H -2.34 -1.02 1.05", "H -1.08 -1.15 2.28", "C 2.08 -0.63 -0.29", "H 2.33 -0.69 -1.35", "H 2.21 -1.63 0.13", "H 2.80 0.03 0.20", "H -0.57 2.35 -1.35", "H -1.54 2.31 0.12", "H 0.15 2.79 0.20", "H -1.66 0.11 -2.15", "H -1.59 -1.47 -1.77", "Si -0.31 -1.04 -3.67", "H 2.14 1.61 -1.25", "H 1.74 3.09 -1.82", "H 4.63 -0.38 -2.26", "H 1.76 -3.14 -2.23", "H -0.89 5.07 -2.24", "N 2.36 2.30 -1.96", "Si 4.20 -0.01 -3.65", "H -3.62 2.30 -2.25", "Si 1.42 -2.73 -3.63", "N -3.17 -3.14 -2.00", "Si 2.53 1.73 -3.59", "Si -2.04 -1.97 -4.95", "H -3.92 -2.46 -1.86", "H -3.26 -3.85 -1.28", "Si 0.68 0.79 -4.79"]}, "run_times": ["the ground state of a slab in VASP, in PBEsol and then r²SCAN, with its answer to a field (101 atoms): 401 s on 16 vCPUs (Intel Xeon).", "the ground state of a slab in VASP, in PBEsol and then r²SCAN and then HSE06 (101 atoms): 466 s on 16 vCPUs (AMD EPYC).", "a core hole of a slab in VASP, in PBEsol and then r²SCAN, 3 runs (101 atoms): 226 to 302 s each on 16 vCPUs (AMD EPYC, Intel Xeon).", "a core hole of a slab in VASP, in PBEsol and then r²SCAN and then HSE06, 3 runs (101 atoms): 369 to 512 s each on 16 vCPUs (AMD EPYC, Intel Xeon)."]}